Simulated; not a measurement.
{"formula": "Li2CeYSe4", "space_group": "P2/m", "property": "a calculation that gave no result", "of": {"calculation": "an absorption spectrum", "settings": {"gap": "HSE06", "wavelength": 589, "thickness": 500}}, "method": {"name": "an absorption spectrum, for the crystal as relaxed in r²SCAN", "program": "dft"}, "notes": ["The remaining notes are on the crystal's structure and ground state.", "r²SCAN leaves the 4f electron of trivalent Ce at the Fermi level, which can make an insulator a metal. A partly filled 4f shell has several states in r²SCAN, and a calculation can end in one that is up to 0.1 eV per atom above the lowest.", "Beside the open 4f shell of trivalent Ce, Eu or Yb, the gap in r²SCAN usually opens at the 4f levels, and was 4 to 8 times too narrow in our tests on five oxides.", "r²SCAN can choose the wrong magnetic order, or give one to a crystal that really has none."], "caution": "The crystal's structure or ground state is in some doubt; see the notes after the results.", "structure": {"cell": {"a": 6.93, "b": 4.155, "c": 7.205, "beta": 110.18}, "sites": [["Li", "1a", 0, 0, 0], ["Li", "1f", 0, 0.5, 0.5], ["Ce", "1e", 0.5, 0.5, 0], ["Y", "1g", 0.5, 0, 0.5], ["Se", "2m", 0.2433, 0, 0.7389], ["Se", "2n", 0.2473, 0.5, 0.2575]], "relaxed_in": "r²SCAN", "starting_structure": "a calculated one from the Alexandria database"}, "ground_state": {"method": "r²SCAN", "program": "dft", "energy_above_hull_meV_per_atom": 4, "magnetic_order": "ferromagnetic", "kind_of_order_is_decided_in_this_method": false}, "notes_on_the_results": {"notes": ["The electrons settled in another state when the spectrum was calculated.", "The remaining notes are on the crystal's structure and ground state.", "The magnetic order is undecided, since the lowest states are too close to rank with confidence.", "The gap depends on the order: in r²SCAN and on the same k-points, another state, with opposed spins and no net moment, has a gap that is 0.09 eV wider."]}, "run_times": {"this_calculation": ["r²SCAN single point with independent-particle optics, 2 runs (8 atoms, 210 k-points, spin-polarised): 68 s (1 k-point for the optics, 30 empty bands) and 2.1 min (54 empty bands, k·p interpolation between the k-points) on 16 vCPUs."]}}